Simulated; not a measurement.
{"formula": "Ti8Ga4C3N", "space_group": "P-3m1", "property": "electric field gradients and quadrupole couplings", "method": {"name": "r²SCAN", "program": "dft", "known_error": "In our tests on 74 crystals, 83 quadrupole couplings of various elements lay typically 10% from the measured ones, and within 25% four times in five, though small ones can be far off."}, "notes": ["The gradients are for atoms at rest. Vzz is the tensor's principal value of largest size. A coupling is the size of eQVzz/h, for the isotope's tabulated quadrupole moment Q (Stone, IAEA, INDC(NDS)-0833, 2021). A site's number counts its element's sites in the structure's order."], "structure": {"cell": {"a": 3.057, "c": 26.567}, "sites": [["Ti", "2d", "1/3", "2/3", 0.0431], ["Ti", "2d", "1/3", "2/3", 0.2085], ["Ti", "2d", "1/3", "2/3", 0.5419], ["Ti", "2d", "1/3", "2/3", 0.7053], ["Ga", "2d", "1/3", "2/3", 0.3767], ["Ga", "2d", "1/3", "2/3", 0.8743], ["C", "1a", 0, 0, 0], ["C", "2c", 0, 0, 0.2515], ["N", "1b", 0, 0, 0.5]], "relaxed_in": "r²SCAN", "starting_structure": "a calculated one, made by putting other elements into a structure from the Materials Project or the Crystallography Open Database and relaxing it with the learned potential PET-OMat"}, "values": {"sites": {"Ti1": {"Vzz_1e21_V_per_m2": 2.1, "asymmetry": 0.0, "isotope": "49Ti", "quadrupole_coupling_size_MHz": 12.5, "highest_NQR_line_MHz": 2.68}, "Ti2": {"Vzz_1e21_V_per_m2": 2.12, "asymmetry": 0.0, "isotope": "49Ti", "quadrupole_coupling_size_MHz": 12.7, "highest_NQR_line_MHz": 2.72}, "Ti3": {"Vzz_1e21_V_per_m2": 1.03, "asymmetry": 0.0, "isotope": "49Ti", "quadrupole_coupling_size_MHz": 6.14, "highest_NQR_line_MHz": 1.31}, "Ti4": {"Vzz_1e21_V_per_m2": 2.31, "asymmetry": 0.0, "isotope": "49Ti", "quadrupole_coupling_size_MHz": 13.8, "highest_NQR_line_MHz": 2.95}, "Ga1": {"Vzz_1e21_V_per_m2": -15.4, "asymmetry": 0.0, "Vzz_axis": "along c", "isotope": "69Ga", "quadrupole_coupling_size_MHz": 63.5, "highest_NQR_line_MHz": 31.8}, "Ga2": {"Vzz_1e21_V_per_m2": -15.8, "asymmetry": 0.0, "Vzz_axis": "along c", "isotope": "69Ga", "quadrupole_coupling_size_MHz": 65.2, "highest_NQR_line_MHz": 32.6}, "C1": {"Vzz_1e21_V_per_m2": 0.26, "asymmetry": 0.0}, "C2": {"Vzz_1e21_V_per_m2": 0.26, "asymmetry": 0.0}, "N": {"Vzz_1e21_V_per_m2": -0.17, "asymmetry": 0.0, "isotope": "14N", "quadrupole_coupling_size_MHz": 0.085, "highest_NQR_line_MHz": 0.064}}}, "ground_state": {"method": "r²SCAN", "program": "dft", "energy_above_hull_meV_per_atom": 1, "magnetic_order": "none"}, "notes_on_the_results": {"notes": ["By Löwdin's projections, Ga1's p orbital along the axis of Vzz holds 1.08 electrons, and the two across it 0.66 each on average; Ga2's p orbital along the axis of Vzz holds 1.09 electrons, and the two across it 0.66 each on average. These counts move charge from anions to cations, so they compare only between sites with like neighbours, and to about 0.03 electron. In our tests such counts followed large changes of a gradient, but not always those of about 10%.", "At Ti1, Ti2, Ti3, Ti4, C1, C2 and N, a coarser mesh of k-points may change the gradient by up to a quarter, or by 0.04 × 10²¹ V/m² where it is small."]}, "run_times": {"this_property": ["r²SCAN single point with electric field gradients, 2 runs (16 atoms): 10 s (512 k-points) and 20 s (882 k-points) on 16 vCPUs (AMD EPYC).", "r²SCAN single point (16 atoms, 512 k-points): 14 s on 16 vCPUs (AMD EPYC).", "Together these used 12 vCPU-minutes."]}}